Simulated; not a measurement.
{"material": "amorphous Hf₄₇Si₃₁Zr₂₂ oxynitride with 33% N", "nominal_atomic_percent": {"Hf": 17.3, "N": 20.85, "O": 42.34, "Si": 11.41, "Zr": 8.1}, "how_its_cells_were_made": "The learned potential PET-MAD-S 1.6 cooled 6 melts of about 99 atoms (starting temperature 4200 to 4400 K) at 93 to 97 K/ps, with its pressure corrected to DFT's, to 45% of their starting temperature, and then to 300 K in a few ps. VASP, in r²SCAN+rVV10 without spin, then relaxed each glass's atoms and volume at 0 K. Springs kept the hot anions from pairing. So fast a quench leaves more disorder than a real glass has, and the composition may really crystallise or unmix.", "cells": 6, "density": {"method": "The volume that VASP's r²SCAN+rVV10 gave after the learned potential's quench.", "known_error": "It was 4% from the measured density (root mean square) in 45 oxide glasses and dense films.", "g_per_cm3": 6.82}, "thermal_conductivity": {"method": "Calculated by the harmonic theory of Allen and Feldman, in r²SCAN+rVV10 without spin, by our plane-wave PAW DFT code. That relaxed each cell's atoms again at its volume, to 0.003 eV/Å, and found its force constants by perturbation theory, at 500 eV and Γ. They were interpolated to 4×4×4 wavevectors, with the long-ranged forces of the Born charges. A mode's diffusivity sums its couplings to the others by the heat flux, and we gave that sum's delta function a Gaussian's standard deviation of 1.3 to 1.4 meV, which is four spacings of the lower half of the modes. The modes have Bose–Einstein statistics, and the structure is frozen at every temperature. Anharmonicity, the long free paths of sound waves, any electrons' heat and a film's interfaces are left out.", "known_error": "It usually reads low, and it failed its check on films. For about 55 bulk oxide glasses at room temperature, it gave a median 0.8 of the measured value, and 0.65 to 1.1 for eight in ten. About a quarter of those were measured as diffusivities, which we multiplied by our own heat capacities. For 19 oxide and nitride films the median was 0.8 too, but that range was 0.5 to 1.6, and it predicted the changes between one laboratory's films no better than assuming none. In–Zn and In–Ga–Zn oxides read 0.45 to 0.75, and no oxide of Hf or Zr could be checked. Other temperatures are nearly unchecked, and the cold values can be much lower still, as Si₃N₄'s was at 100 K.", "numerical_tests": "In tests on three to fourteen oxide cells each, other k-points, a higher cutoff or HSE06 moved the value at 300 K by under 2%. Twice the atoms moved Al₂O₃'s by 2%, and SiO₂'s by −1 ± 8%. VASP's force constants, with our own sum, agreed within 3% in two cells.", "at_300_k_w_per_m_k": 0.736, "its_standard_error_over_the_cells": 0.02, "by_cell_at_300_k_w_per_m_k": {"1": 0.773, "2": 0.656, "3": 0.721, "4": 0.773, "5": 0.762, "6": 0.73}, "thermal_diffusivity_at_300_k_mm2_per_s": 0.317, "by_temperature_w_per_m_k": {"100 K": 0.347, "150 K": 0.485, "200 K": 0.593, "250 K": 0.675, "300 K": 0.736, "400 K": 0.816, "500 K": 0.863, "600 K": 0.892}}, "minimum_thermal_conductivity": {"method": "Cahill and Pohl's formula, for comparison, with the speeds of sound from Voigt's averages of VASP's r²SCAN+rVV10 elastic constants. For those a learned potential proposed how the ions follow a strain.", "known_error": "For about 75 oxides and nitrides, the value at 300 K was a median 1.0 times the measured one, and 0.7 to 1.6 for eight in ten. Such cells' Young's moduli average about a fifth under the measured ones, so the speeds are probably a tenth low.", "longitudinal_and_transverse_speeds_km_per_s": [5.47, 2.92], "at_300_k_w_per_m_k": 1.0, "at_high_temperature_w_per_m_k": 1.2}, "thermodynamics": {"method": "Our harmonic sums over the same r²SCAN+rVV10 modes of our DFT code, at constant volume.", "known_error": "They weren't checked against measurements. They leave out anharmonicity, expansion, the glass transition and the configurational entropy.", "heat_capacity_j_per_g_k": {"100 K": 0.133, "150 K": 0.203, "200 K": 0.261, "250 K": 0.306, "300 K": 0.341, "400 K": 0.389, "500 K": 0.418, "600 K": 0.436}, "vibrational_entropy_at_300_k_j_per_k_and_mole_of_atoms": 17.7, "zero_point_energy_mev_per_atom": 79.8}, "vibrations": {"method": "Our sums over the same harmonic r²SCAN+rVV10 modes and Allen–Feldman diffusivities of our DFT code, with the cells pooled. A participation ratio is 1 where all atoms share a mode's energy equally.", "known_error": "They weren't checked against measurements. In four cells of various glasses, VASP's wavenumbers agreed within about 5 cm⁻¹ (root mean square). So small a cell describes the lowest band poorly, and overstates a localised mode's participation ratio.", "columns": ["per cent of the modes", "their mean diffusivity in mm²/s", "per cent of the conductivity at 300 K", "their mean participation ratio at Γ", "per cent of the infrared intensity at Γ, by the Born charges of every cell"], "by_wavenumber_per_cm": {"0 to 100": [7.9, 0.555, 19.6, 0.19, 0.7], "100 to 200": [16.2, 0.345, 24.3, 0.26, 3.8], "200 to 300": [14.4, 0.28, 16.2, 0.35, 11.3], "300 to 400": [12.6, 0.267, 12.1, 0.36, 14.3], "400 to 500": [12.8, 0.276, 11.0, 0.33, 16.7], "500 to 600": [11.3, 0.277, 8.2, 0.31, 15.5], "600 to 700": [6.7, 0.301, 4.4, 0.25, 8.3], "700 to 800": [6.0, 0.202, 2.0, 0.18, 8.6], "800 to 900": [5.3, 0.18, 1.3, 0.13, 8.3], "900 to 1000": [4.3, 0.161, 0.7, 0.1, 7.8], "1000 to 1100": [1.9, 0.115, 0.2, 0.05, 3.8], "1100 to 1200": [0.3, 0.042, 0.0, 0.02, 0.6], "1200 to 1300": [0.1, 0.01, 0.0, 0.02, 0.2]}}, "dielectric_response": {"method": "Perturbation theory in r²SCAN+rVV10 by our DFT code, on a shifted 2×2×2 mesh, with the ions' part from the harmonic modes at Γ. One soft mode can dominate that part in a cell, so these are medians over every cell.", "known_error": "These weren't themselves checked against measurements. In 356 oxide cells both constants were a median 2% above those of a method in VASP, whose static constant erred by about 25% against measured oxides. That one was 1.6 to 1.8 times too high for five of nine films with much La or Zr, and only 0.4 to 0.6 of the four highest measured constants, those of Nb₂O₅, SrTa₂O₆, LaLuO₃ and a bismuth borate.", "electronic_dielectric_constant": 4.73, "static_dielectric_constant": 18.3, "mean_born_charges_e": {"Hf": 4.89, "N": -2.88, "O": -2.45, "Si": 3.51, "Zr": 4.9}}, "run_times": ["r²SCAN+rVV10 relaxation, perturbation theory with a field and Allen–Feldman sums in our DFT code, 6 runs (95 to 103 atoms): 471 to 759 s each on 16 vCPUs (AMD EPYC)."]}